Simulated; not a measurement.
{"formula": "Sr2ZnGe2OS6", "space_group": "P-42_1m", "property": "shifts of the vibrations at Γ with pressure", "method": {"name": "harmonic modes at Γ, from force constants by perturbation theory in r²SCAN, in cells with 2% less and more volume, with the shape and atoms relaxed", "program": "The DFT code, with our own scripts for the modes and their slopes", "known_error": "In our tests on 14 insulators without moments, half of 62 measured slopes, all under 10 cm⁻¹ per GPa, were met within 0.4, and nine in ten within 1.1."}, "notes": ["A Grüneisen parameter is −d ln ν/d ln V, and a slope is that times the frequency over the bulk modulus, both at zero pressure and 0 K.", "In our tests, two codes' Grüneisen parameters differed by up to 0.15 for lines above 170 cm⁻¹, and mostly by up to 0.4 for those from 90 to 150, and none under 90 was compared. For a line near 90 cm⁻¹ that pressure softens fast, they were −5.9 and −4.4.", "Polar modes are taken at their transverse frequencies.", "The remaining notes are on the crystal's structure and ground state.", "The gap in r²SCAN is typically 20 to 30% too narrow, by our tests."], "structure": {"cell": {"a": 9.443, "c": 6.205}, "sites": [["Sr", "4e", 0.1584, 0.6584, 0.4998], ["Zn", "2a", 0, 0, 0], ["Ge", "4e", 0.3735, 0.8735, 0.0768], ["O", "2c", 0, 0.5, 0.8047], ["S", "4e", 0.3658, 0.8658, 0.7306], ["S", "8f", 0.0625, 0.1759, 0.7568]], "relaxed_in": "r²SCAN", "starting_structure": "a measured one from the Crystallography Open Database"}, "values": {"highest_mode_slope_cm-1_per_GPa": 4.0, "highest_mode_gruneisen_parameter": 0.29, "least_gruneisen_parameter_of_modes_from_50_cm-1": 0.1, "modes": [{"frequency_cm-1": 61, "symmetry": "E", "allowed_in": "Raman and infrared", "gruneisen_parameter": 2.9, "slope_cm-1_per_GPa": 3.5, "kinetic_energy_and_motion": "Ge 28%, Sr 25%, S 24%"}, {"frequency_cm-1": 63, "symmetry": "B1", "allowed_in": "Raman", "gruneisen_parameter": 0.1, "slope_cm-1_per_GPa": 0.1, "kinetic_energy_and_motion": "Sr 59%, S 34%"}, {"frequency_cm-1": 76, "symmetry": "A1", "allowed_in": "Raman", "gruneisen_parameter": 0.8, "slope_cm-1_per_GPa": 1.3, "kinetic_energy_and_motion": "Sr 73%"}, {"frequency_cm-1": 80, "symmetry": "E", "allowed_in": "Raman and infrared", "gruneisen_parameter": 1.1, "slope_cm-1_per_GPa": 1.8, "kinetic_energy_and_motion": "Sr 46%, Zn 23%, S 21%"}, {"frequency_cm-1": 84, "symmetry": "E", "allowed_in": "Raman and infrared", "gruneisen_parameter": 0.7, "slope_cm-1_per_GPa": 1.1, "kinetic_energy_and_motion": "Sr 66%"}, {"frequency_cm-1": 92, "symmetry": "A2", "allowed_in": "neither Raman nor infrared", "gruneisen_parameter": 1.0, "slope_cm-1_per_GPa": 1.9, "kinetic_energy_and_motion": "Sr 44%, S 35%, Ge 22%"}, {"frequency_cm-1": 96, "symmetry": "B1", "allowed_in": "Raman", "gruneisen_parameter": 1.1, "slope_cm-1_per_GPa": 2.1, "kinetic_energy_and_motion": "Zn 64%, S 31%"}, {"frequency_cm-1": 96, "symmetry": "A1", "allowed_in": "Raman", "gruneisen_parameter": 1.7, "slope_cm-1_per_GPa": 3.3, "kinetic_energy_and_motion": "Sr 66%, S 22%"}, {"frequency_cm-1": 104, "symmetry": "A1", "allowed_in": "Raman", "gruneisen_parameter": 1.3, "slope_cm-1_per_GPa": 2.8, "kinetic_energy_and_motion": "Ge 33%, Sr 33%, S 27%"}, {"frequency_cm-1": 108, "symmetry": "E", "allowed_in": "Raman and infrared", "gruneisen_parameter": 1.4, "slope_cm-1_per_GPa": 3.0, "kinetic_energy_and_motion": "Ge 42%, S 33%, Sr 21%"}, {"frequency_cm-1": 109, "symmetry": "B2", "allowed_in": "Raman and infrared", "gruneisen_parameter": 1.2, "slope_cm-1_per_GPa": 2.5, "kinetic_energy_and_motion": "Zn 43%, Sr 29%"}, {"frequency_cm-1": 119, "symmetry": "E", "allowed_in": "Raman and infrared", "gruneisen_parameter": 0.7, "slope_cm-1_per_GPa": 1.7, "kinetic_energy_and_motion": "Zn 39%, S 28%, Sr 16%"}, {"frequency_cm-1": 129, "symmetry": "B1", "allowed_in": "Raman", "gruneisen_parameter": 1.5, "slope_cm-1_per_GPa": 3.9, "kinetic_energy_and_motion": "S 58%, Ge 21%, Sr 21%"}, {"frequency_cm-1": 130, "symmetry": "B2", "allowed_in": "Raman and infrared", "gruneisen_parameter": 1.8, "slope_cm-1_per_GPa": 4.8, "kinetic_energy_and_motion": "Sr 64%, S 16%, Ge 16%"}, {"frequency_cm-1": 135, "symmetry": "E", "allowed_in": "Raman and infrared", "gruneisen_parameter": 1.9, "slope_cm-1_per_GPa": 5.1, "kinetic_energy_and_motion": "Sr 43%, Ge 19%, S 18%"}, {"frequency_cm-1": 136, "symmetry": "A2", "allowed_in": "neither Raman nor infrared", "gruneisen_parameter": 2.2, "slope_cm-1_per_GPa": 6.1, "kinetic_energy_and_motion": "Sr 54%, S 34%"}, {"frequency_cm-1": 144, "symmetry": "B2", "allowed_in": "Raman and infrared", "gruneisen_parameter": 1.6, "slope_cm-1_per_GPa": 4.7, "kinetic_energy_and_motion": "Sr 72%, Zn 17%"}, {"frequency_cm-1": 144, "symmetry": "E", "allowed_in": "Raman and infrared", "gruneisen_parameter": 1.6, "slope_cm-1_per_GPa": 4.6, "kinetic_energy_and_motion": "S 51%, Ge 19%"}, {"frequency_cm-1": 149, "symmetry": "A2", "allowed_in": "neither Raman nor infrared", "gruneisen_parameter": 1.5, "slope_cm-1_per_GPa": 4.5, "kinetic_energy_and_motion": "S 99%"}, {"frequency_cm-1": 157, "symmetry": "E", "allowed_in": "Raman and infrared", "gruneisen_parameter": 1.0, "slope_cm-1_per_GPa": 3.3, "kinetic_energy_and_motion": "S 58%, Zn 20%"}, {"frequency_cm-1": 162, "symmetry": "B1", "allowed_in": "Raman", "gruneisen_parameter": 0.8, "slope_cm-1_per_GPa": 2.5, "kinetic_energy_and_motion": "S 68%, Ge 22%"}, {"frequency_cm-1": 165, "symmetry": "E", "allowed_in": "Raman and infrared", "gruneisen_parameter": 1.1, "slope_cm-1_per_GPa": 3.5, "kinetic_energy_and_motion": "S 62%"}, {"frequency_cm-1": 180, "symmetry": "E", "allowed_in": "Raman and infrared", "gruneisen_parameter": 1.17, "slope_cm-1_per_GPa": 4.3, "kinetic_energy_and_motion": "S 78%"}, {"frequency_cm-1": 182, "symmetry": "A1", "allowed_in": "Raman", "gruneisen_parameter": 1.84, "slope_cm-1_per_GPa": 6.8, "kinetic_energy_and_motion": "S 58%, Sr 22%, Ge 16%"}, {"frequency_cm-1": 183, "symmetry": "B2", "allowed_in": "Raman and infrared", "gruneisen_parameter": 0.76, "slope_cm-1_per_GPa": 2.8, "kinetic_energy_and_motion": "S 63%, Ge 27%"}, {"frequency_cm-1": 189, "symmetry": "A2", "allowed_in": "neither Raman nor infrared", "gruneisen_parameter": 0.46, "slope_cm-1_per_GPa": 1.8, "kinetic_energy_and_motion": "S 65%, Ge 35%"}, {"frequency_cm-1": 191, "symmetry": "A1", "allowed_in": "Raman", "gruneisen_parameter": 1.19, "slope_cm-1_per_GPa": 4.6, "kinetic_energy_and_motion": "S 82%"}, {"frequency_cm-1": 196, "symmetry": "B2", "allowed_in": "Raman and infrared", "gruneisen_parameter": 1.17, "slope_cm-1_per_GPa": 4.6, "kinetic_energy_and_motion": "S 84%"}, {"frequency_cm-1": 200, "symmetry": "B1", "allowed_in": "Raman", "gruneisen_parameter": 1.27, "slope_cm-1_per_GPa": 5.1, "kinetic_energy_and_motion": "S 72%"}, {"frequency_cm-1": 219, "symmetry": "E", "allowed_in": "Raman and infrared", "gruneisen_parameter": 0.95, "slope_cm-1_per_GPa": 4.2, "kinetic_energy_and_motion": "S 65%, Ge 17%"}, {"frequency_cm-1": 257, "symmetry": "A1", "allowed_in": "Raman", "gruneisen_parameter": 0.32, "slope_cm-1_per_GPa": 1.6, "kinetic_energy_and_motion": "S 54%, Ge 39%"}, {"frequency_cm-1": 264, "symmetry": "B2", "allowed_in": "Raman and infrared", "gruneisen_parameter": 0.4, "slope_cm-1_per_GPa": 2.1, "kinetic_energy_and_motion": "S 64%, Ge 28%"}, {"frequency_cm-1": 268, "symmetry": "E", "allowed_in": "Raman and infrared", "gruneisen_parameter": 0.99, "slope_cm-1_per_GPa": 5.4, "kinetic_energy_and_motion": "S 59%, O 34%"}, {"frequency_cm-1": 283, "symmetry": "A2", "allowed_in": "neither Raman nor infrared", "gruneisen_parameter": 1.18, "slope_cm-1_per_GPa": 6.7, "kinetic_energy_and_motion": "S 96%"}, {"frequency_cm-1": 292, "symmetry": "E", "allowed_in": "Raman and infrared", "gruneisen_parameter": 1.05, "slope_cm-1_per_GPa": 6.2, "kinetic_energy_and_motion": "S 52%, O 30%"}, {"frequency_cm-1": 293, "symmetry": "B1", "allowed_in": "Raman", "gruneisen_parameter": 1.71, "slope_cm-1_per_GPa": 10.1, "kinetic_energy_and_motion": "S 62%, Zn 33%"}, {"frequency_cm-1": 301, "symmetry": "A1", "allowed_in": "Raman", "gruneisen_parameter": 0.97, "slope_cm-1_per_GPa": 5.9, "kinetic_energy_and_motion": "S 84%"}, {"frequency_cm-1": 304, "symmetry": "E", "allowed_in": "Raman and infrared", "gruneisen_parameter": 1.04, "slope_cm-1_per_GPa": 6.4, "kinetic_energy_and_motion": "S 80%"}, {"frequency_cm-1": 318, "symmetry": "B2", "allowed_in": "Raman and infrared", "gruneisen_parameter": 1.22, "slope_cm-1_per_GPa": 7.8, "kinetic_energy_and_motion": "S 58%, Zn 25%, Ge 16%"}, {"frequency_cm-1": 367, "symmetry": "E", "allowed_in": "Raman and infrared", "gruneisen_parameter": 0.72, "slope_cm-1_per_GPa": 5.3, "kinetic_energy_and_motion": "S 91%; stretches Ge–S"}, {"frequency_cm-1": 379, "symmetry": "E", "allowed_in": "Raman and infrared", "gruneisen_parameter": 0.75, "slope_cm-1_per_GPa": 5.7, "kinetic_energy_and_motion": "S 67%, Ge 33%; stretches Ge–S"}, {"frequency_cm-1": 391, "symmetry": "A1", "allowed_in": "Raman", "gruneisen_parameter": 0.65, "slope_cm-1_per_GPa": 5.1, "kinetic_energy_and_motion": "S 76%, O 22%; stretches Ge–S"}, {"frequency_cm-1": 393, "symmetry": "B2", "allowed_in": "Raman and infrared", "gruneisen_parameter": 0.68, "slope_cm-1_per_GPa": 5.4, "kinetic_energy_and_motion": "S 73%, O 25%; stretches Ge–S"}, {"frequency_cm-1": 395, "symmetry": "B1", "allowed_in": "Raman", "gruneisen_parameter": 0.82, "slope_cm-1_per_GPa": 6.5, "kinetic_energy_and_motion": "S 74%, Ge 26%; stretches Ge–S"}, {"frequency_cm-1": 421, "symmetry": "B2", "allowed_in": "Raman and infrared", "gruneisen_parameter": 0.57, "slope_cm-1_per_GPa": 4.9, "kinetic_energy_and_motion": "S 40%, O 37%, Ge 21%"}, {"frequency_cm-1": 421, "symmetry": "A2", "allowed_in": "neither Raman nor infrared", "gruneisen_parameter": 0.73, "slope_cm-1_per_GPa": 6.2, "kinetic_energy_and_motion": "S 72%, Ge 27%; stretches Ge–S"}, {"frequency_cm-1": 422, "symmetry": "A1", "allowed_in": "Raman", "gruneisen_parameter": 0.52, "slope_cm-1_per_GPa": 4.5, "kinetic_energy_and_motion": "O 44%, S 34%, Ge 21%; stretches Ge–O symmetrically"}, {"frequency_cm-1": 429, "symmetry": "E", "allowed_in": "Raman and infrared", "gruneisen_parameter": 0.76, "slope_cm-1_per_GPa": 6.6, "kinetic_energy_and_motion": "S 65%, Ge 34%; stretches Ge–S"}, {"frequency_cm-1": 446, "symmetry": "A1", "allowed_in": "Raman", "gruneisen_parameter": 0.65, "slope_cm-1_per_GPa": 5.9, "kinetic_energy_and_motion": "S 51%, Ge 41%; stretches Ge–S"}, {"frequency_cm-1": 447, "symmetry": "B2", "allowed_in": "Raman and infrared", "gruneisen_parameter": 0.6, "slope_cm-1_per_GPa": 5.4, "kinetic_energy_and_motion": "Ge 44%, S 43%; stretches Ge–S"}, {"frequency_cm-1": 685, "symmetry": "E", "allowed_in": "Raman and infrared", "gruneisen_parameter": 0.29, "slope_cm-1_per_GPa": 4.0, "kinetic_energy_and_motion": "O 92%; stretches Ge–O antisymmetrically"}], "bulk_modulus_GPa": 49, "percent_change_of_axes_for_1_percent_of_volume": {"a": 0.31, "c": 0.38}}, "ground_state": {"method": "r²SCAN", "program": "dft", "energy_above_hull_meV_per_atom": 0, "magnetic_order": "none"}, "notes_on_the_results": {"notes": ["A separate calculation of its harmonic spectrum, by frozen waves, found no imaginary mode at its own wavevectors."]}, "run_times": {"this_property": ["r²SCAN relaxation in a fixed cell, 5 runs (24 atoms, 72 k-points): from 18 s (1 step) to 50 s (5 steps) on 16 vCPUs (AMD EPYC), summing to 2.9 min.", "r²SCAN DFPT Γ-point phonons with their ground state, 3 runs (24 atoms, 24 k-points): 67 to 70 s each on 16 vCPUs (AMD EPYC), summing to 3.5 min.", "Together these used 1.7 vCPU-hours."]}}